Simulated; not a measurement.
{"formula": "Rh2MnSi", "space_group": "P4/mmm", "property": "orbital make-up of the electronic states", "method": {"name": "r²SCAN, with Löwdin's projections of the states", "program": "our DFT code", "known_error": "In our tests on 61 crystals, our DFT code and VASP agreed within 0.05 eV on a centre and 1 point on a share nine times in ten, but another choice of orbitals often changes a share by 10 to 60% of itself, and typically moves a centre by 0.1 eV, or by 0.3 for an early metal's d and 0.7 for a metal's p."}, "notes": ["Our DFT code projects the states on free atoms' orbitals, made orthogonal by Löwdin's method, and our own script averages over energy, so counts and shares are approximate.", "A shell's centre is the mean energy of the middle 80% of its filled states, over all its element's atoms, and its marks are the means around their 10% and 90% points. Its count includes its share of the bonds, so a formally empty shell has one too.", "Energies are from the Fermi level, and states are counted down to −12 eV, or −17 for Si 3p. A shell may have gaps between its marks, so its centre is a mean and needn't be a level. Weight in a distant band can pull a mark far out, and the centre too.", "Densities of states are of both spins, and are converged to about 5%, except beside narrow peaks and in dips. Those at the Fermi level are averaged over about 0.1 eV, so beside a steep edge they take in its tail.", "The rest of the states lies in shells that aren't named, such as most elements' outer s, or in no orbital, as between the atoms. Most metals' empty p shells aren't projected on, so their neighbours' counts and shares take in part of that weight.", "The remaining notes are on the crystal's structure and ground state.", "r²SCAN can give a metal moments that are too large, or that the real one lacks, and can choose the wrong order."], "values": {"filled_shells": {"Rh 4d": {"electrons_per_atom": 8.5, "centre_eV": -3.32, "lower_mark_eV": -6.0, "upper_mark_eV": -1.3}, "Mn 3d": {"electrons_per_atom": 5.5, "centre_eV": -3.34, "lower_mark_eV": -4.8, "upper_mark_eV": -1.4}, "Si 3p": {"electrons_per_atom": 2.7, "centre_eV": -5.41, "lower_mark_eV": -8.8, "upper_mark_eV": -1.8}}, "states_at_the_fermi_level_per_eV_per_atom": 0.19, "mean_states_per_eV_per_atom_in_ranges_from_the_fermi_level": {"−1.5 to 0 eV": 0.57, "−0.3 to 0 eV": 0.18, "0 to 0.3 eV": 0.23, "0 to 1.5 eV": 0.47}, "shares_at_the_fermi_level_percent": {"Rh 4d": 55, "Si 3p": 14, "Mn 3d": 13, "the rest": 17}, "states_at_the_fermi_level_per_eV_per_atom_of_its_element": {"Rh 4d": 0.21, "Mn 3d": 0.097, "Si 3p": 0.11}}, "structure": {"cell": {"a": 2.849, "c": 6.569}, "sites": [["Rh", "2g", 0, 0, 0.2831], ["Mn", "1c", 0.5, 0.5, 0], ["Si", "1d", 0.5, 0.5, 0.5]], "relaxed_in": "r²SCAN", "starting_structure": "a calculated one from the Open Quantum Materials Database"}, "ground_state": {"method": "r²SCAN", "program": "our DFT code", "energy_above_hull_meV_per_atom": 0, "magnetic_order": "antiferromagnetic"}, "notes_on_the_results": {"notes": ["Within 1.5 eV of the Fermi level the density of states, per eV and atom and averaged over about 0.1 eV, is highest (0.95) at −0.95 eV. Within 1.5 eV of the Fermi level it is lowest (0.17) at −0.10 eV."]}, "run_times": {"this_property": ["Our DFT code, r²SCAN single point with density of states (8 atoms, 486 k-points, 2,560-point k-mesh for the density of states, spin-polarised): 22 s on 16 vCPUs (Intel Xeon)."]}}